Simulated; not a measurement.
{"material": "amorphous Al₃₉B₃₂Si₂₉ oxynitride with 49% N", "nominal_atomic_percent": {"Al": 16.8, "B": 13.79, "N": 27.89, "O": 29.03, "Si": 12.49}, "how_its_cells_were_made": "The learned potential PET-MAD-S 1.6 cooled 6 melts of about 101 atoms (starting temperature 3800 to 4300 K) at 100 to 120 K/ps, with its pressure corrected to DFT's, to 45% of their starting temperature, and then to 300 K in a few ps. VASP, in r²SCAN+rVV10 without spin, then relaxed each glass's atoms and volume at 0 K. Springs kept the hot anions from pairing. So fast a quench leaves more disorder than a real glass has, and the composition may really crystallise or unmix.", "caution": "Some of these results are doubtful; see the notes after them.", "cells": 6, "density": {"method": "The volume that VASP's r²SCAN+rVV10 gave after the learned potential's quench.", "known_error": "It was 4% from the measured density (root mean square) in 45 oxide glasses and dense films.", "g_per_cm3": 2.81}, "thermal_conductivity": {"method": "Calculated by the harmonic theory of Allen and Feldman, in r²SCAN+rVV10 without spin, by our plane-wave PAW DFT code. That relaxed each cell's atoms again at its volume, to 0.003 eV/Å, and found its force constants by perturbation theory, at 500 eV and Γ. They were interpolated to 4×4×4 wavevectors, with the long-ranged forces of the Born charges. A mode's diffusivity sums its couplings to the others by the heat flux, and we gave that sum's delta function a Gaussian's standard deviation of 1.7 to 1.8 meV, which is four spacings of the lower half of the modes. The modes have Bose–Einstein statistics, and the structure is frozen at every temperature. Anharmonicity, the long free paths of sound waves, any electrons' heat and a film's interfaces are left out.", "known_error": "It usually reads low, and it failed its check on films. For about 55 bulk oxide glasses at room temperature, it gave a median 0.8 of the measured value, and 0.65 to 1.1 for eight in ten. About a quarter of those were measured as diffusivities, which we multiplied by our own heat capacities. For 19 oxide and nitride films the median was 0.8 too, but that range was 0.5 to 1.6, and it predicted the changes between one laboratory's films no better than assuming none. In–Zn and In–Ga–Zn oxides read 0.45 to 0.75, and no oxide of Hf or Zr could be checked. Other temperatures are nearly unchecked, and the cold values can be much lower still, as Si₃N₄'s was at 100 K.", "numerical_tests": "In tests on three to fourteen oxide cells each, other k-points, a higher cutoff or HSE06 moved the value at 300 K by under 2%. Twice the atoms moved Al₂O₃'s by 2%, and SiO₂'s by −1 ± 8%. VASP's force constants, with our own sum, agreed within 3% in two cells.", "cautions": ["Some of these results are doubtful; see the notes after them."], "at_300_k_w_per_m_k": 1.2, "its_standard_error_over_the_cells": 0.02, "by_cell_at_300_k_w_per_m_k": {"1": 1.25, "2": 1.16, "3": 1.2, "4": 1.24, "5": 1.21, "6": 1.15}, "thermal_diffusivity_at_300_k_mm2_per_s": 0.553, "by_temperature_w_per_m_k": {"100 K": 0.469, "150 K": 0.735, "200 K": 0.937, "250 K": 1.09, "300 K": 1.2, "400 K": 1.36, "500 K": 1.45, "600 K": 1.51}, "notes_on_the_results": {"cautions": ["In cells 1, 4, 5 and 6, halving or doubling the Gaussian changes the value at 100 K by 10 to 12%."]}}, "minimum_thermal_conductivity": {"method": "Cahill and Pohl's formula, for comparison, with the speeds of sound from Voigt's averages of VASP's r²SCAN+rVV10 elastic constants. For those a learned potential proposed how the ions follow a strain.", "known_error": "For about 75 oxides and nitrides, the value at 300 K was a median 1.0 times the measured one, and 0.7 to 1.6 for eight in ten. Such cells' Young's moduli average about a fifth under the measured ones, so the speeds are probably a tenth low.", "longitudinal_and_transverse_speeds_km_per_s": [8.4, 4.81], "at_300_k_w_per_m_k": 1.5, "at_high_temperature_w_per_m_k": 2.1}, "thermodynamics": {"method": "Our harmonic sums over the same r²SCAN+rVV10 modes of our DFT code, at constant volume.", "known_error": "They weren't checked against measurements. They leave out anharmonicity, expansion, the glass transition and the configurational entropy.", "heat_capacity_j_per_g_k": {"100 K": 0.211, "150 K": 0.377, "200 K": 0.529, "250 K": 0.662, "300 K": 0.773, "400 K": 0.942, "500 K": 1.06, "600 K": 1.13}, "vibrational_entropy_at_300_k_j_per_k_and_mole_of_atoms": 11.1, "zero_point_energy_mev_per_atom": 111.0}, "vibrations": {"method": "Our sums over the same harmonic r²SCAN+rVV10 modes and Allen–Feldman diffusivities of our DFT code, with the cells pooled. A participation ratio is 1 where all atoms share a mode's energy equally.", "known_error": "They weren't checked against measurements. In four cells of various glasses, VASP's wavenumbers agreed within about 5 cm⁻¹ (root mean square). So small a cell describes the lowest band poorly, and overstates a localised mode's participation ratio.", "columns": ["per cent of the modes", "their mean diffusivity in mm²/s", "per cent of the conductivity at 300 K", "their mean participation ratio at Γ", "per cent of the infrared intensity at Γ, by the Born charges of every cell"], "by_wavenumber_per_cm": {"0 to 100": [1.8, 1.466, 8.6, 0.23, 0.2], "100 to 200": [8.8, 0.814, 22.0, 0.41, 1.1], "200 to 300": [12.2, 0.667, 23.2, 0.44, 2.3], "300 to 400": [12.3, 0.579, 18.3, 0.44, 4.2], "400 to 500": [10.5, 0.484, 11.4, 0.45, 5.5], "500 to 600": [9.4, 0.396, 6.9, 0.41, 7.5], "600 to 700": [9.8, 0.291, 4.3, 0.34, 9.6], "700 to 800": [7.9, 0.228, 2.2, 0.29, 8.8], "800 to 900": [7.1, 0.204, 1.4, 0.23, 13.1], "900 to 1000": [6.1, 0.194, 0.9, 0.18, 10.3], "1000 to 1100": [4.7, 0.168, 0.4, 0.14, 10.2], "1100 to 1200": [3.5, 0.181, 0.3, 0.11, 7.9], "1200 to 1300": [2.3, 0.137, 0.1, 0.09, 6.6], "1300 to 1400": [2.0, 0.186, 0.1, 0.07, 6.8], "1400 to 1500": [1.1, 0.096, 0.0, 0.04, 3.2], "1500 to 1600": [0.2, 0.125, 0.0, 0.03, 0.9], "1600 to 1700": [0.1, 0.055, 0.0, 0.03, 0.3], "1800 to 1900": [0.1, 0.099, 0.0, 0.02, 0.4], "1900 to 2000": [0.2, 0.031, 0.0, 0.02, 1.0]}}, "dielectric_response": {"method": "Perturbation theory in r²SCAN+rVV10 by our DFT code, on a shifted 2×2×2 mesh, with the ions' part from the harmonic modes at Γ. One soft mode can dominate that part in a cell, so these are medians over every cell.", "known_error": "These weren't themselves checked against measurements. In 356 oxide cells both constants were a median 2% above those of a method in VASP, whose static constant erred by about 25% against measured oxides. That one was 1.6 to 1.8 times too high for five of nine films with much La or Zr, and only 0.4 to 0.6 of the four highest measured constants, those of Nb₂O₅, SrTa₂O₆, LaLuO₃ and a bismuth borate.", "electronic_dielectric_constant": 3.3, "static_dielectric_constant": 8.19, "mean_born_charges_e": {"Al": 2.84, "B": 2.08, "N": -2.2, "O": -1.91, "Si": 3.22}}, "notes_on_the_results": {"caution": ["In these cells, as last relaxed in r²SCAN+rVV10 by our DFT code, boron has only two neighbours within 2 Å at 4 of 83 sites. The learned potential's fast quench often leaves such atoms, which a real glass needn't have. In r²SCAN+rVV10, cells with them typically have a harmonic mode at 1,800 to 2,100 cm⁻¹, which cells without them lack."]}, "run_times": ["r²SCAN+rVV10 relaxation, perturbation theory with a field and Allen–Feldman sums in our DFT code, 6 runs (100 to 102 atoms): 301 to 353 s each on 16 vCPUs (AMD EPYC)."]}